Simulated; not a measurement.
{"material": "amorphous Si₃₈Te₃₇Se₂₅", "family": "selector and phase-change alloys", "design": {"base": "Te", "second": "Se", "second_percent": 25, "third": "Si", "third_percent": 38, "fourth": null, "fourth_percent": 0}, "nominal_atomic_percent": {"Se": 25.0, "Si": 38.0, "Te": 37.0}, "method": "One cell of this glass, which learned potentials quenched from the melt and DFT then relaxed. One cell's values scatter about the glass's. The melts were cooled under a load, which was chosen to bring six trial glasses near their measured densities. So fast a quench leaves more disorder than a real glass has, and the composition may really crystallise or unmix. VASP then calculated the cells in r²SCAN+rVV10 at one k-point, without spin. A cell counts as relaxed if no force is over 0.15 eV/Å. A learned potential proposes how the ions follow a strain or a field, and directions in which it slides are pinned. That can leave one cell's modulus a fifth too high. The moduli are Voigt's averages, an upper bound. Neighbours are counted within 0.4 Å of the sum of their covalent radii but not across four-membered rings, and their means are over the atoms. The mean bond length averages each kind of bond's median. The formation energy is from the elements' crystals and molecules, whose runs had their own cutoff and k-meshes, with no correction. The electrons' responses are plain r²SCAN's. The spectrum is of independent electrons on a finer mesh, with the empty bands raised by HSE06's shift. Tauc's line is fitted where α is 100,000 to 400,000 per cm. The index is at 1550 nm, from that spectrum alone. The index leaves out the defects' absorption, below the Tauc gap or under 0.25 eV in r²SCAN. A nearly gapless cell's index can be a fifth from the others'.", "check_against_measurements": {"summary": "Against measurements on chalcogenide films and glasses, this method's mean error, and its root-mean-square error in a change, were: density 3% low and 4% (32 cases, and 1 with no value); Young's modulus 14% low and 20% (32 cases); index 7% high and 11% (18 cases); dielectric constant κ 4% high and 24% (8 cases, and 2 with no value); Tauc gap 22% low and 29% (27 cases). Over amorphous materials of all sorts, they were 1% high and 2% for 50 bond lengths, and 1% high and 13% for 53 coordination numbers. Between like materials the Tauc gap did no better than predicting no change. There were too few cases to judge dielectric constant κ. No formation energy or thermal conductivity was compared.", "properties": {"density": {"bar": "met", "least_change_taken_as_resolved": "10%"}, "Young's modulus": {"bar": "missed, with an error in a change of 20%, against a bar of 13% and 44% for predicting no change", "least_change_taken_as_resolved": "22%"}, "refractive index": {"bar": "missed, with an error in a change of 11%, against a bar of 3.5% and 22% for predicting no change", "least_change_taken_as_resolved": "13%"}, "mean bond length": {"bar": "missed, with an error in a change of 2.7% among films, against a bar of 2% and 22% for predicting no change", "least_change_taken_as_resolved": "4%"}, "mean coordination number": {"bar": "missed, with an error in a change of 13% (15% among films), against a bar of 10% and 69% for predicting no change", "least_change_taken_as_resolved": "17%"}}, "failed": {"Tauc gap, between like materials": "an error in a change of 29%, against a bar of 9% and 24% for predicting no change"}}, "atoms_in_the_cell": {"Se": 25, "Si": 38, "Te": 37}, "density_g_per_cm3": 3.688, "youngs_modulus_gpa": 13.699, "mean_coordination": 2.76, "mean_bond_length_angstrom": 2.426, "formation_energy_ev_per_atom": -0.133, "bulk_modulus_gpa": 10.42, "shear_modulus_gpa": 5.347, "failures": [], "structure_from_the_learned_potential": {"cubic_cell_side_angstrom": 15.183, "positions_angstrom": {"Se": [[10.629, 14.644, 1.488], [10.961, 11.697, 8.131], [13.916, 2.35, 12.816], [14.039, 1.431, 5.759], [2.157, 11.195, 2.05], [13.314, 13.351, 3.316], [14.18, 9.798, 7.635], [9.808, 12.99, 4.735], [5.934, 6.201, 4.576], [1.524, 15.107, 3.319], [8.24, 3.783, 2.524], [10.601, 1.738, 4.274], [7.951, 9.522, 11.336], [0.722, 0.694, 10.236], [8.974, 4.204, 9.685], [9.519, 12.746, 13.629], [6.236, 1.181, 8.905], [13.975, 13.546, 7.025], [10.913, 5.675, 4.296], [7.273, 12.724, 1.505], [3.958, 14.531, 0.549], [5.808, 5.342, 0.791], [14.936, 5.524, 13.94], [8.259, 3.588, 6.231], [10.675, 9.339, 5.152]], "Si": [[5.852, 14.314, 9.925], [6.952, 8.273, 4.473], [8.95, 7.199, 7.694], [13.247, 11.799, 8.298], [12.747, 2.442, 4.183], [0.908, 2.131, 3.079], [13.334, 12.204, 5.274], [6.618, 6.902, 14.514], [12.718, 4.546, 5.14], [12.924, 2.516, 9.1], [8.215, 7.297, 11.871], [3.475, 0.668, 2.355], [6.103, 14.707, 1.355], [11.111, 12.88, 2.841], [0.458, 7.539, 13.097], [14.761, 11.217, 13.657], [13.64, 10.43, 11.815], [9.87, 6.084, 10.695], [14.971, 10.599, 5.606], [2.876, 1.335, 10.795], [0.348, 3.929, 12.352], [1.922, 9.159, 3.181], [4.048, 1.761, 8.732], [0.144, 2.536, 8.985], [0.5, 3.0, 5.222], [8.817, 13.895, 0.283], [3.418, 8.388, 15.033], [11.129, 11.477, 5.859], [6.75, 9.519, 9.357], [8.592, 8.879, 6.121], [9.5, 4.892, 7.594], [2.033, 10.23, 0.035], [12.247, 3.0, 11.354], [7.106, 5.783, 2.647], [1.729, 2.634, 7.152], [11.298, 11.638, 14.545], [3.164, 9.399, 5.148], [9.567, 3.79, 4.355]], "Te": [[7.721, 10.852, 7.429], [0.222, 4.862, 10.03], [5.377, 10.191, 4.106], [5.753, 9.222, 14.995], [8.465, 7.865, 2.479], [11.585, 5.24, 12.331], [11.528, 0.408, 8.959], [2.84, 3.067, 1.806], [2.831, 0.374, 6.979], [2.841, 7.577, 6.666], [2.064, 11.643, 5.771], [2.587, 7.089, 1.859], [12.135, 4.597, 7.666], [2.933, 7.495, 12.735], [14.665, 8.871, 3.812], [14.758, 8.39, 10.86], [2.695, 3.032, 12.714], [13.745, 12.606, 10.598], [13.424, 13.049, 14.659], [4.611, 12.765, 8.262], [6.559, 7.12, 8.562], [5.619, 0.468, 3.643], [6.107, 5.971, 12.234], [13.849, 2.44, 1.924], [4.493, 10.586, 9.886], [15.044, 5.47, 5.116], [7.531, 0.758, 14.861], [9.074, 7.36, 14.278], [10.832, 10.661, 1.651], [11.494, 9.705, 12.902], [1.972, 11.854, 13.313], [14.863, 9.055, 15.098], [4.265, 14.745, 11.901], [10.51, 1.147, 11.446], [10.856, 7.866, 9.195], [3.684, 4.094, 7.806], [7.966, 13.368, 10.576]]}}, "structure_relaxed_by_dft": {"cubic_cell_side_angstrom": 15.176, "positions_angstrom": {"Se": [[10.618, 14.628, 1.452], [10.949, 11.72, 8.109], [13.917, 2.333, 12.791], [14.02, 1.438, 5.753], [2.129, 11.177, 2.069], [13.302, 13.371, 3.309], [14.159, 9.809, 7.618], [9.798, 12.97, 4.713], [5.911, 6.198, 4.571], [1.526, 15.105, 3.361], [8.208, 3.775, 2.531], [10.579, 1.744, 4.258], [7.935, 9.529, 11.342], [0.722, 0.719, 10.204], [8.962, 4.183, 9.694], [9.51, 12.695, 13.597], [6.23, 1.174, 8.858], [13.985, 13.563, 7.007], [10.9, 5.682, 4.275], [7.282, 12.712, 1.512], [3.959, 14.512, 0.565], [5.807, 5.318, 0.777], [14.949, 5.521, 13.94], [8.261, 3.596, 6.245], [10.664, 9.33, 5.142]], "Si": [[5.902, 14.301, 9.91], [6.96, 8.264, 4.486], [8.972, 7.196, 7.707], [13.234, 11.814, 8.274], [12.719, 2.453, 4.179], [0.91, 2.133, 3.103], [13.334, 12.212, 5.257], [6.599, 6.908, 14.515], [12.694, 4.551, 5.133], [12.922, 2.542, 9.088], [8.201, 7.305, 11.849], [3.47, 0.64, 2.377], [6.107, 14.683, 1.357], [11.106, 12.877, 2.823], [0.462, 7.537, 13.094], [14.758, 11.217, 13.646], [13.636, 10.428, 11.807], [9.853, 6.06, 10.719], [14.955, 10.597, 5.586], [2.892, 1.339, 10.781], [0.34, 3.926, 12.351], [1.926, 9.134, 3.195], [4.047, 1.752, 8.732], [0.138, 2.554, 8.949], [0.484, 3.013, 5.218], [8.811, 13.86, 0.249], [3.405, 8.39, 15.028], [11.132, 11.473, 5.841], [6.761, 9.525, 9.351], [8.593, 8.861, 6.134], [9.513, 4.89, 7.611], [2.023, 10.225, 0.043], [12.246, 2.998, 11.341], [7.082, 5.777, 2.653], [1.728, 2.649, 7.128], [11.295, 11.62, 14.536], [3.171, 9.362, 5.151], [9.546, 3.8, 4.355]], "Te": [[7.719, 10.847, 7.427], [0.217, 4.875, 10.031], [5.382, 10.188, 4.118], [5.737, 9.227, 14.996], [8.474, 7.843, 2.493], [11.53, 5.196, 12.38], [11.523, 0.446, 8.943], [2.857, 3.044, 1.835], [2.807, 0.393, 6.959], [2.872, 7.542, 6.669], [2.067, 11.611, 5.764], [2.577, 7.079, 1.843], [12.15, 4.653, 7.654], [2.937, 7.509, 12.715], [14.652, 8.842, 3.822], [14.75, 8.393, 10.85], [2.677, 3.009, 12.718], [13.697, 12.602, 10.591], [13.404, 13.049, 14.63], [4.626, 12.772, 8.267], [6.582, 7.107, 8.588], [5.622, 0.437, 3.657], [6.108, 5.952, 12.236], [13.845, 2.421, 1.93], [4.519, 10.595, 9.895], [15.026, 5.484, 5.118], [7.516, 0.73, 14.818], [9.052, 7.396, 14.274], [10.828, 10.648, 1.652], [11.51, 9.668, 12.913], [1.975, 11.871, 13.325], [14.854, 9.043, 15.079], [4.288, 14.742, 11.867], [10.502, 1.149, 11.451], [10.858, 7.852, 9.233], [3.682, 4.095, 7.814], [8.027, 13.414, 10.566]]}}, "run_times": ["melt and quench on a learned NEP in LAMMPS, and an anneal on PET-MAD-S 1.6, 6 runs (100 atoms): 697 to 764 s each on 4 vCPUs (AMD EPYC).", "r²SCAN+rVV10 relaxation in VASP, 6 runs (100 atoms): 207 to 1,404 s each on 16 vCPUs (AMD EPYC, Intel Xeon).", "r²SCAN response to a field in VASP, 4 runs (100 atoms): 1,124 to 1,487 s each on 16 vCPUs (Intel Xeon).", "r²SCAN+rVV10 force constants in VASP, 4 runs (100 atoms): 424 to 821 s each on 16 vCPUs (AMD EPYC).", "r²SCAN+rVV10 elastic constants in VASP, 6 runs (100 atoms): 820 to 1,220 s each on 16 vCPUs (AMD EPYC, Intel Xeon).", "HSE06 levels in VASP, 4 runs (100 atoms): 105 to 187 s each on 16 vCPUs (AMD EPYC, Intel Xeon).", "r²SCAN optical spectrum in VASP, 4 runs (100 atoms): 370 to 705 s each on 16 vCPUs (AMD EPYC)."]}